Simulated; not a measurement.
{"material": "amorphous SiO₂/largely crystalline HfO₂ with an oxide layer of 75% Zr and 25% Ga", "family": "dipole layers between amorphous silica and largely crystalline hafnia", "design": {"dopant": "Ga", "codopant": "Zr", "share": 75}, "added_cations_1e14_per_cm2": {"Ga": 1.81, "Zr": 5.44}, "method": "Learned potentials made this structure. NEP89 quenched the two films, and PET-MAD relaxed them, and then, with every mass set to 25 u, melted the middle of the stack at 5000 K, held it at 3200 K for 4.5 ps, cooled it to 1400 K in 9 ps and then to 100 K, and relaxed it. r²SCAN at 500 eV (PAW, Γ point, dipole correction) then relaxed it for up to 12 steps, towards 0.12 eV/Å. Atoms tagged 0 stayed where the potentials put them, and those tagged 2 moved as one body. The undoped stacks' and crystalline oxides' values were calculated beforehand in the DFT code, with the same PAW files. A threshold shift is the vacuum step of a blank, which is the same stack with a layer of HfO₂, less this stack's.", "check_against_measurements": "This method missed its check: for six elements, differences between mean shifts were 0.32 V off, where 0.25 was allowed and predicting no change gives 0.44. That supports a large change's direction, and not its size. The other quantities are unchecked. No measured shift was compared for Ga. No measured shift was compared for Zr.", "limits": "There is no silicon channel, gate metal or fixed charge, and the layer was put at the interface by hand. The potentials have no explicit long-range electrostatics. PET-MAD's energies favour large dipoles more than r²SCAN's do, so it probably exaggerates differences between layers. The slab's free faces can set its gap. The melt's height is fixed by an assumed volume for each oxide, which the added thickness mostly repeats.", "note": "This is one small glass. Its step scatters from glass to glass by 0.6 to 1.2 V, depending on the layer, so only the mean of many is a prediction. A state's shares are as the DFT code divides it among the atoms, and another division would give other shares.", "zero_of_the_shifts": "The blank only adds HfO₂ to HfO₂, which should shift nothing, yet its vacuum step lies 0.26 ± 0.05 V from that of the stack with no layer, for an unknown cause. So the zero of these shifts is unsure by about that much, and those from the blank were mostly more negative than the measured ones. This layer's mean shift is negative from the blank and positive from the stack with no layer, so the calculation doesn't show which way it moves a threshold.", "threshold_shift_of_all_cells_V": {"mean": -0.152, "standard_error": 0.068, "cells": 128, "mean_from_the_stack_with_no_layer": 0.113}, "r2SCAN": {"vacuum_step_hafnia_less_silica_eV": -0.322, "slab_gap_eV": 3.838, "highest_filled_state_shares": {"Si": 0.0, "O": 0.96, "Hf": 0.04, "Zr": 0.0, "Ga": 0.0}, "lowest_empty_state_shares": {"Si": 0.0, "O": 0.44, "Hf": 0.49, "Zr": 0.04, "Ga": 0.03}, "threshold_shift_V": -1.083, "largest_force_left_eV_per_angstrom": 0.083, "dopants": {"Ga": {"effective_coordination_number": 3.8, "oxygen_bond_angstrom": 1.825, "share_of_its_oxygens_on_Si": 0.5, "share_of_its_oxygens_on_Hf": 0.5}, "Zr": {"effective_coordination_number": 4.62, "oxygen_bond_angstrom": 2.033, "share_of_its_oxygens_on_Si": 0.33, "share_of_its_oxygens_on_Hf": 0.54}}, "Si_O_Si_bridges": 42, "oxygens_on_one_Si": 12, "O_O_bonds": 0}, "structure_from_the_learned_potentials": {"cell_angstrom": [10.5, 10.5, 29.0], "elements": "Si O Si O O Si Si O Si O O O O Si O Si O O O O Si O Si O O Si Si Si O O O O Si O O Si O O O Si O O O Si O Si O O O O O O O Si Si O O O O O O O Si Si Si O Si O O Si O O O Hf O O O Hf Hf O Hf O O O O O O O O O O Hf O O O Hf O O O Hf O O O O O Hf O O O Hf O Hf O Hf Hf O Hf O O O O O Hf Hf O Hf Hf O O O Hf O Hf Hf O O Hf O O O Hf O Hf Hf Zr O O O O O O O O O Zr Ga O O Zr Ga Zr Zr O Zr O O O", "tags": "00001100011011111111101000011110101011010100110101001100111000000000110012211121221212212221111111212211222122122122121112221111221221122122211111111111111111111111111", "positions_angstrom": [[4.75, 7.036, 8.663], [2.42, 5.132, 5.918], [0.911, 1.338, 6.182], [9.968, 1.146, 5.413], [8.254, 9.398, 10.99], [7.356, 5.663, 9.315], [4.015, 5.354, 6.295], [6.361, 6.863, 8.873], [9.177, 10.267, 5.846], [10.171, 8.205, 9.733], [4.033, 9.441, 11.239], [8.077, 5.046, 8.016], [9.562, 4.804, 12.384], [4.1, 0.546, 11.196], [6.484, 4.671, 10.294], [6.961, 6.454, 16.048], [3.001, 4.36, 10.314], [9.644, 7.399, 12.228], [4.599, 1.016, 9.705], [3.124, 9.375, 19.102], [1.663, 4.656, 9.416], [4.184, 5.686, 7.904], [3.084, 8.229, 10.773], [8.884, 2.545, 8.128], [4.571, 6.675, 5.507], [6.017, 2.934, 6.27], [1.333, 4.062, 6.511], [8.214, 0.511, 10.735], [3.315, 8.299, 16.403], [6.484, 3.642, 12.764], [2.154, 8.702, 9.519], [9.097, 10.41, 7.486], [0.316, 3.907, 11.857], [2.568, 8.235, 5.526], [3.602, 3.392, 12.963], [8.727, 3.839, 7.155], [2.23, 7.607, 11.984], [7.09, 1.017, 9.706], [7.56, 3.459, 6.066], [8.733, 6.099, 11.842], [10.188, 4.301, 6.518], [8.025, 1.21, 12.169], [1.618, 2.688, 5.676], [0.97, 7.788, 8.879], [1.345, 6.22, 9.124], [9.723, 8.716, 11.195], [4.386, 8.223, 7.603], [0.214, 9.723, 11.911], [6.209, 0.022, 7.522], [9.629, 0.868, 9.96], [0.701, 8.116, 7.344], [10.209, 9.089, 5.326], [0.417, 3.992, 10.242], [3.255, 4.528, 11.904], [6.171, 10.5, 5.892], [0.667, 1.459, 7.782], [8.602, 6.135, 10.235], [4.624, 5.431, 12.079], [4.091, 7.152, 10.105], [5.818, 1.536, 5.431], [7.659, 10.104, 5.316], [1.819, 3.884, 8.033], [4.148, 8.184, 5.98], [5.887, 1.155, 8.632], [1.2, 8.951, 6.04], [4.926, 4.071, 5.878], [9.696, 1.158, 8.372], [5.078, 9.391, 5.391], [3.897, 5.741, 19.28], [6.177, 4.948, 11.885], [1.77, 10.483, 6.052], [5.759, 2.565, 7.841], [1.566, 4.227, 20.037], [4.303, 2.519, 23.259], [0.303, 9.523, 21.671], [7.002, 2.548, 17.389], [3.661, 4.874, 16.725], [5.143, 9.549, 19.569], [6.969, 7.769, 22.157], [1.443, 5.849, 17.952], [4.306, 6.018, 23.258], [3.16, 0.77, 23.681], [7.012, 1.004, 15.246], [5.602, 7.767, 23.629], [8.535, 6.612, 15.709], [0.305, 6.021, 21.671], [5.554, 9.522, 21.673], [6.745, 0.294, 19.944], [0.35, 4.269, 23.626], [8.079, 2.519, 21.868], [8.082, 6.019, 21.866], [0.151, 5.979, 19.584], [1.634, 7.574, 19.995], [9.708, 8.104, 19.46], [1.63, 0.296, 14.143], [5.813, 6.198, 19.457], [9.466, 2.719, 17.768], [1.639, 0.953, 20.046], [8.41, 4.269, 23.679], [8.085, 4.161, 18.399], [5.551, 2.52, 21.672], [3.162, 7.77, 23.68], [9.508, 4.142, 19.874], [9.396, 5.71, 17.963], [0.3, 2.518, 21.668], [9.555, 2.518, 23.256], [3.159, 4.27, 23.684], [6.356, 7.933, 15.835], [5.601, 4.268, 23.628], [9.558, 9.518, 23.259], [9.734, 0.522, 19.555], [9.554, 6.018, 23.256], [0.353, 0.77, 23.628], [8.473, 1.252, 16.642], [1.718, 4.269, 22.155], [2.832, 9.52, 21.869], [10.383, 6.75, 16.477], [5.554, 6.019, 21.671], [9.778, 1.969, 15.298], [6.743, 8.005, 20.008], [6.803, 4.484, 19.908], [8.412, 0.771, 23.683], [4.305, 9.519, 23.258], [6.968, 0.769, 22.158], [4.952, 7.815, 18.371], [0.964, 9.694, 19.211], [8.366, 9.59, 19.392], [3.724, 0.389, 15.686], [2.829, 2.52, 21.87], [2.832, 6.018, 21.869], [1.849, 9.678, 15.951], [5.602, 0.771, 23.63], [1.718, 0.768, 22.154], [2.847, 7.394, 18.307], [1.404, 2.977, 17.819], [8.08, 9.52, 21.875], [1.72, 7.769, 22.155], [1.046, 8.274, 17.48], [8.411, 7.766, 23.683], [0.352, 7.77, 23.627], [6.967, 4.269, 22.155], [6.793, 5.793, 17.623], [5.239, 1.598, 16.776], [0.248, 2.437, 19.51], [0.558, 3.282, 16.002], [0.342, 2.454, 12.477], [4.234, 2.497, 18.158], [2.679, 1.116, 11.778], [4.986, 2.585, 14.958], [2.262, 2.937, 15.108], [7.218, 6.102, 12.405], [5.035, 0.957, 12.523], [1.029, 0.215, 17.378], [0.481, 5.266, 15.27], [3.019, 4.038, 18.433], [0.935, 0.733, 12.449], [0.79, 8.039, 14.96], [3.094, 6.117, 14.243], [6.628, 1.81, 13.44], [5.048, 8.772, 16.639], [4.281, 4.638, 14.923], [1.427, 6.707, 13.596], [6.089, 5.407, 15.154], [3.262, 1.583, 14.039], [8.379, 9.966, 17.467], [5.485, 10.264, 17.643], [1.629, 4.872, 12.353]]}, "structure_after_r2SCAN": {"cell_angstrom": [10.5, 10.5, 29.0], "elements": "Si O Si O O Si Si O Si O O O O Si O Si O O O O Si O Si O O Si Si Si O O O O Si O O Si O O O Si O O O Si O Si O O O O O O O Si Si O O O O O O O Si Si Si O Si O O Si O O O Hf O O O Hf Hf O Hf O O O O O O O O O O Hf O O O Hf O O O Hf O O O O O Hf O O O Hf O Hf O Hf Hf O Hf O O O O O Hf Hf O Hf Hf O O O Hf O Hf Hf O O Hf O O O Hf O Hf Hf Zr O O O O O O O O O Zr Ga O O Zr Ga Zr Zr O Zr O O O", "tags": "00001100011011111111101000011110101011010100110101001100111000000000110012211121221212212221111111212211222122122122121112221111221221122122211111111111111111111111111", "positions_angstrom": [[4.75, 7.036, 8.663], [2.42, 5.132, 5.918], [0.911, 1.338, 6.182], [9.968, 1.146, 5.413], [8.277, 9.441, 11.01], [7.383, 5.689, 9.308], [4.015, 5.354, 6.295], [6.361, 6.863, 8.873], [9.177, 10.267, 5.846], [10.196, 8.248, 9.742], [4.002, 9.51, 11.233], [8.077, 5.046, 8.016], [9.568, 4.866, 12.343], [4.096, 0.614, 11.172], [6.536, 4.691, 10.295], [7.072, 6.734, 15.926], [3.029, 4.448, 10.281], [9.677, 7.461, 12.217], [4.592, 1.032, 9.666], [3.239, 9.653, 18.959], [1.677, 4.681, 9.401], [4.184, 5.686, 7.904], [3.083, 8.294, 10.73], [8.884, 2.545, 8.128], [4.571, 6.675, 5.507], [6.017, 2.934, 6.27], [1.333, 4.062, 6.511], [8.222, 0.546, 10.734], [3.419, 8.499, 16.276], [6.496, 3.777, 12.792], [2.168, 8.729, 9.455], [9.097, 10.41, 7.486], [0.338, 3.987, 11.836], [2.568, 8.235, 5.526], [3.681, 3.499, 12.874], [8.727, 3.839, 7.155], [2.207, 7.65, 11.898], [7.094, 1.018, 9.695], [7.56, 3.459, 6.066], [8.764, 6.173, 11.808], [10.188, 4.301, 6.518], [8.043, 1.299, 12.135], [1.618, 2.688, 5.676], [0.97, 7.788, 8.879], [1.344, 6.232, 9.093], [9.758, 8.782, 11.2], [4.386, 8.223, 7.603], [0.251, 9.794, 11.901], [6.209, 0.022, 7.522], [9.64, 0.887, 9.957], [0.701, 8.116, 7.344], [10.209, 9.089, 5.326], [0.43, 4.035, 10.221], [3.28, 4.65, 11.864], [6.171, 10.5, 5.892], [0.667, 1.459, 7.782], [8.64, 6.19, 10.198], [4.665, 5.545, 12.031], [4.107, 7.213, 10.098], [5.818, 1.536, 5.431], [7.659, 10.104, 5.316], [1.819, 3.884, 8.033], [4.148, 8.184, 5.98], [5.887, 1.155, 8.632], [1.2, 8.951, 6.04], [4.926, 4.071, 5.878], [9.696, 1.158, 8.372], [5.078, 9.391, 5.391], [4.025, 5.995, 19.114], [6.21, 5.045, 11.861], [1.77, 10.483, 6.052], [5.759, 2.565, 7.841], [1.684, 4.531, 19.894], [4.428, 2.81, 23.115], [0.428, 9.814, 21.527], [7.078, 2.818, 17.26], [3.87, 4.974, 16.572], [5.264, 9.826, 19.451], [7.094, 8.06, 22.012], [1.594, 6.113, 17.793], [4.431, 6.308, 23.114], [3.285, 1.06, 23.537], [7.051, 1.176, 15.191], [5.727, 8.058, 23.485], [8.644, 6.936, 15.601], [0.43, 6.312, 21.527], [5.678, 9.812, 21.529], [6.866, 0.574, 19.79], [0.475, 4.56, 23.482], [8.204, 2.81, 21.724], [8.206, 6.31, 21.722], [0.298, 6.211, 19.454], [1.756, 7.842, 19.861], [9.835, 8.363, 19.319], [1.672, 0.444, 14.075], [5.933, 6.473, 19.325], [9.554, 2.95, 17.642], [1.752, 1.234, 19.903], [8.534, 4.56, 23.535], [8.195, 4.423, 18.273], [5.676, 2.811, 21.528], [3.286, 8.061, 23.536], [9.618, 4.398, 19.738], [9.526, 5.953, 17.835], [0.425, 2.809, 21.524], [9.68, 2.809, 23.112], [3.284, 4.561, 23.54], [6.409, 8.178, 15.681], [5.726, 4.559, 23.484], [9.682, 9.809, 23.115], [9.837, 0.793, 19.431], [9.679, 6.309, 23.112], [0.478, 1.061, 23.484], [8.543, 1.483, 16.544], [1.843, 4.56, 22.011], [2.956, 9.811, 21.725], [10.482, 7.023, 16.384], [5.678, 6.31, 21.527], [9.807, 2.198, 15.182], [6.87, 8.288, 19.864], [6.927, 4.771, 19.77], [8.536, 1.062, 23.539], [4.43, 9.81, 23.114], [7.093, 1.06, 22.014], [5.065, 8.089, 18.251], [1.081, 9.952, 19.091], [8.488, 9.841, 19.273], [3.78, 0.586, 15.621], [2.953, 2.811, 21.726], [2.957, 6.309, 21.725], [1.937, 9.895, 15.868], [5.726, 1.062, 23.486], [1.843, 1.059, 22.01], [2.968, 7.659, 18.19], [1.498, 3.257, 17.702], [8.205, 9.81, 21.731], [1.845, 8.06, 22.011], [1.154, 8.538, 17.375], [8.536, 8.057, 23.538], [0.477, 8.061, 23.483], [7.092, 4.56, 22.011], [6.924, 6.08, 17.495], [5.317, 1.857, 16.723], [0.351, 2.678, 19.383], [0.585, 3.502, 15.914], [0.359, 2.536, 12.444], [4.311, 2.684, 18.144], [2.685, 1.226, 11.705], [5.027, 2.746, 14.876], [2.25, 3.102, 14.987], [7.243, 6.217, 12.341], [5.052, 1.048, 12.463], [1.101, 0.481, 17.255], [0.524, 5.497, 15.167], [3.142, 4.275, 18.309], [0.96, 0.828, 12.39], [0.913, 8.225, 14.859], [3.168, 6.213, 14.132], [6.64, 1.911, 13.395], [5.134, 9.045, 16.509], [4.484, 4.82, 14.768], [1.468, 6.802, 13.573], [6.264, 5.638, 15.028], [3.278, 1.754, 13.981], [8.496, 10.188, 17.346], [5.606, 10.519, 17.518], [1.649, 4.945, 12.318]]}, "run_times": ["melt and quench of 2 cells with the learned potential PET-MAD, 64 runs (167 atoms): 3,161 to 8,061 s each on 4 vCPUs (AMD EPYC).", "r²SCAN relaxation, 128 runs (167 atoms): 102 to 1,540 s each on 16 vCPUs (AMD EPYC, Intel Xeon).", "HSE06 single point, 4 runs (167 atoms): 429 to 644 s each on 16 vCPUs (AMD EPYC)."]}